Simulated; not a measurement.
{"formula": "BiB4O6(OH)3", "space_group": "P-1", "property": "phonon spectrum", "method": {"name": "harmonic phonons by finite displacements in r²SCAN+rVV10", "program": "The DFT code for the forces and phonopy 4.13 for the interpolation, with our own scripts for the force constants and sums", "known_error": "In our tests of r²SCAN on insulators without moments, the highest optical frequency at Γ, without any longitudinal shift, was typically 1.3% from the measured one (91 crystals) and the entropy at 298 K 1.2% (62), with nine in ten within about 6 and 4%, but one soft polar mode was 30% too low."}, "notes": ["The force constants are from frozen waves at 8 distinct wavevectors, on a superlattice that is at least 8 Å across.", "The LO–TO splitting is from Born charges and ε∞ found by perturbation theory with r²SCAN.", "The optical frequencies at Γ are without the shift of the longitudinal modes.", "The sums over the modes are given whether or not the crystal survives to each temperature, and leave out anharmonicity and thermal expansion.", "An instability between the calculated wavevectors could be missed, as could a weak one to a uniform strain.", "The Debye temperature is that of a Debye spectrum with the same mean frequency, and can lie far from the usual one, which rests on the sound waves.", "Wavevectors q are in the reciprocal axes of the conventional cell.", "The vibrations are calculated without spin–orbit coupling, which can shift them with such heavy atoms.", "The remaining notes are on the crystal's structure and ground state.", "Without spin–orbit coupling, a wide gap in r²SCAN+rVV10 of an oxide of Bi is typically within about 10% of the measured edge of absorption.", "With spin–orbit coupling a gap in r²SCAN+rVV10 is usually too narrow, so it needn't be nearer the real one than the gap without."], "caution": "Some of these results are doubtful; see the notes after them.", "structure": {"cell": {"a": 4.272, "b": 8.506, "c": 10.426, "alpha": 113.29, "beta": 101.49, "gamma": 90.74}, "sites": [["Bi", "2i", 0.1663, 0.3275, 0.0448], ["H", "2i", 0.0519, 0.3569, 0.785], ["H", "2i", 0.0864, 0.9168, 0.3893], ["H", "2i", 0.4646, 0.5587, 0.3979], ["B", "2i", 0.0093, 0.1108, 0.2441], ["B", "2i", 0.114, 0.7862, 0.5122], ["B", "2i", 0.2508, 0.6231, 0.6543], ["B", "2i", 0.4546, 0.95, 0.1356], ["O", "2i", 0.0219, 0.103, 0.3848], ["O", "2i", 0.0854, 0.721, 0.751], ["O", "2i", 0.1199, 0.4395, 0.8852], ["O", "2i", 0.1365, 0.8039, 0.3905], ["O", "2i", 0.2223, 0.031, 0.8656], ["O", "2i", 0.2448, 0.6447, 0.5284], ["O", "2i", 0.3163, 0.7866, 0.0603], ["O", "2i", 0.3196, 0.093, 0.2086], ["O", "2i", 0.4192, 0.4985, 0.6776]], "relaxed_in": "r²SCAN+rVV10", "starting_structure": "a calculated one from the Open Quantum Materials Database"}, "values": {"has_imaginary_modes": false, "highest_frequency_cm-1": 3493, "optical_frequencies_at_gamma_cm-1": [55, 70, 72, 89, 92, 97, 112, 115, 116, 133, 139, 148, 154, 156, 172, 176, 190, 196, 198, 206, 213, 234, 234, 288, 295, 314, 322, 356, 357, 359, 379, 383, 385, 387, 414, 434, 448, 454, 463, 465, 484, 539, 541, 572, 598, 617, 621, 634, 661, 667, 668, 679, 692, 698, 702, 709, 711, 771, 778, 814, 815, 826, 843, 850, 865, 912, 926, 968, 981, 1001, 1005, 1023, 1028, 1057, 1059, 1108, 1114, 1151, 1193, 1212, 1246, 1250, 1275, 1332, 1343, 1372, 1376, 1403, 1412, 1428, 1459, 1476, 1501, 3158, 3215, 3409, 3431, 3454, 3464], "highest_longitudinal_frequency_at_gamma_cm-1": 3493, "frequencies_at_zone_boundary_cm-1": {"q = (0, 0, 1/2)": [30, 40, 43, 59, 64, 71, 82, 84, 102, 104, 115, 123, 136, 137, 150, 156, 160, 168, 176, 188, 197, 208, 212, 215, 230, 234, 285, 303, 315, 319, 349, 358, 371, 378, 385, 387, 393, 398, 430, 453, 455, 458, 475, 485, 538, 541, 569, 599, 619, 622, 636, 657, 666, 675, 679, 692, 697, 705, 708, 710, 771, 779, 815, 826, 829, 844, 851, 865, 926, 929, 977, 978, 1002, 1005, 1022, 1028, 1058, 1059, 1111, 1119, 1155, 1193, 1220, 1249, 1249, 1275, 1333, 1345, 1377, 1391, 1399, 1420, 1442, 1467, 1476, 1549, 3157, 3216, 3409, 3432, 3464, 3492], "q = (0, 1/2, 0)": [36, 45, 48, 58, 66, 80, 82, 92, 97, 114, 116, 123, 133, 134, 142, 156, 161, 169, 180, 185, 193, 195, 210, 215, 229, 240, 289, 296, 320, 321, 347, 356, 374, 379, 385, 386, 398, 399, 449, 453, 459, 462, 471, 479, 536, 544, 584, 587, 621, 621, 632, 662, 667, 670, 679, 691, 702, 703, 707, 712, 773, 776, 814, 820, 829, 845, 852, 867, 912, 928, 970, 989, 1000, 1006, 1028, 1031, 1056, 1063, 1113, 1114, 1157, 1189, 1229, 1243, 1250, 1270, 1301, 1364, 1386, 1387, 1407, 1445, 1458, 1470, 1481, 1497, 3160, 3246, 3409, 3434, 3462, 3463], "q = (0, 1/2, 1/2)": [36, 41, 48, 52, 60, 77, 84, 94, 95, 114, 123, 125, 129, 136, 147, 159, 165, 173, 176, 186, 194, 194, 209, 210, 228, 240, 291, 293, 317, 326, 347, 358, 373, 378, 384, 385, 390, 408, 445, 454, 456, 458, 474, 490, 540, 543, 583, 587, 617, 622, 636, 654, 667, 674, 680, 691, 699, 705, 710, 710, 774, 776, 813, 815, 826, 844, 852, 867, 918, 931, 972, 982, 1003, 1004, 1024, 1033, 1056, 1061, 1107, 1117, 1152, 1191, 1234, 1249, 1249, 1273, 1303, 1368, 1381, 1387, 1394, 1431, 1456, 1460, 1498, 1502, 3160, 3243, 3409, 3430, 3457, 3470], "q = (1/2, 0, 0)": [51, 71, 72, 74, 77, 85, 89, 106, 110, 112, 127, 134, 134, 136, 144, 156, 157, 181, 184, 188, 202, 209, 218, 220, 225, 253, 298, 300, 330, 335, 355, 358, 375, 379, 392, 401, 434, 453, 464, 474, 481, 484, 514, 515, 527, 530, 547, 548, 596, 597, 618, 628, 644, 656, 667, 668, 678, 678, 697, 713, 765, 766, 820, 842, 843, 873, 881, 898, 900, 908, 918, 925, 999, 1007, 1023, 1030, 1056, 1059, 1152, 1161, 1172, 1189, 1215, 1250, 1300, 1304, 1327, 1348, 1374, 1384, 1404, 1410, 1436, 1450, 1472, 1506, 3159, 3200, 3412, 3437, 3449, 3461], "q = (1/2, 0, 1/2)": [57, 59, 73, 76, 81, 84, 95, 105, 112, 114, 119, 127, 133, 144, 145, 160, 164, 168, 192, 194, 199, 204, 223, 224, 227, 240, 303, 303, 330, 330, 357, 362, 372, 383, 389, 398, 427, 458, 464, 477, 479, 490, 511, 515, 527, 530, 546, 548, 595, 597, 618, 625, 651, 657, 663, 668, 673, 678, 692, 719, 765, 766, 820, 841, 844, 870, 882, 899, 899, 910, 921, 924, 998, 1008, 1022, 1030, 1057, 1059, 1151, 1162, 1169, 1190, 1214, 1250, 1304, 1313, 1314, 1348, 1372, 1387, 1400, 1413, 1434, 1447, 1470, 1515, 3159, 3200, 3411, 3435, 3454, 3459], "q = (1/2, 1/2, 1/2)": [58, 66, 74, 77, 84, 85, 88, 97, 106, 111, 119, 136, 141, 147, 154, 154, 158, 177, 179, 190, 194, 210, 211, 232, 236, 239, 295, 308, 328, 337, 356, 365, 367, 384, 386, 400, 434, 447, 460, 477, 486, 486, 511, 513, 526, 530, 543, 550, 583, 612, 618, 626, 646, 658, 664, 664, 672, 687, 692, 716, 765, 767, 819, 842, 844, 875, 879, 896, 900, 907, 923, 924, 1000, 1005, 1027, 1028, 1057, 1057, 1148, 1163, 1169, 1191, 1216, 1250, 1307, 1313, 1325, 1332, 1379, 1382, 1401, 1418, 1425, 1437, 1491, 1504, 3158, 3201, 3411, 3435, 3452, 3460], "q = (1/2, 1/2, 0)": [59, 62, 76, 76, 78, 88, 92, 95, 111, 113, 120, 131, 140, 146, 149, 151, 163, 182, 192, 193, 195, 199, 206, 220, 238, 249, 295, 313, 325, 337, 344, 359, 380, 383, 389, 404, 434, 453, 456, 475, 483, 488, 511, 514, 527, 530, 547, 548, 582, 613, 616, 629, 643, 661, 662, 669, 677, 680, 688, 714, 765, 768, 819, 842, 845, 876, 876, 896, 902, 907, 922, 923, 999, 1007, 1027, 1028, 1055, 1060, 1149, 1160, 1172, 1189, 1216, 1250, 1302, 1315, 1324, 1330, 1378, 1380, 1409, 1417, 1429, 1436, 1493, 1500, 3158, 3202, 3411, 3436, 3447, 3463]}, "dispersion_cm-1": {"(ζ, 0, 0)": {"ζ = 0": [0, 0, 0, 55, 71, 72, 92, 97, 97, 113, 116, 117, 134, 139, 154, 156, 157, "…", 3216, 3409, 3438, 3454, 3464], "ζ = 1/4*": [31, 55, 57, 71, 78, 87, 95, 97, 102, 117, 118, 130, 133, 138, 152, "…", 3207, 3410, 3438, 3450, 3463], "ζ = 1/2": [51, 71, 72, 74, 77, 85, 89, 106, 110, 113, 127, 134, 134, 136, 144, "…", 3200, 3411, 3437, 3449, 3461]}, "(0, ζ, 0)": {"ζ = 0": [0, 0, 0, 55, 72, 79, 90, 92, 97, 113, 115, 116, 134, 139, 148, 154, 157, "…", 3248, 3409, 3433, 3462, 3464], "ζ = 1/4*": [23, 29, 46, 50, 71, 79, 83, 94, 95, 111, 116, 123, 127, 138, 147, "…", 3247, 3409, 3433, 3462, 3464], "ζ = 1/2": [36, 45, 48, 58, 66, 80, 82, 92, 97, 114, 116, 123, 133, 134, 142, "…", 3246, 3409, 3434, 3462, 3463]}, "(0, 0, ζ)": {"ζ = 0": [0, 0, 0, 55, 72, 72, 90, 92, 97, 114, 116, 116, 139, 142, 152, 154, 157, "…", 3215, 3409, 3432, 3464, 3492], "ζ = 1/4*": [19, 22, 42, 53, 66, 73, 85, 90, 99, 111, 115, 121, 137, 141, 149, "…", 3215, 3409, 3432, 3464, 3492], "ζ = 1/2": [30, 41, 43, 59, 64, 71, 82, 84, 102, 104, 115, 123, 136, 137, 150, "…", 3216, 3409, 3432, 3464, 3491]}}, "density_of_states": {"bin_width_cm-1": 200, "percent_of_modes": [21, 15, 12, 13, 10, 10, 8, 6, 0, 0, 0, 0, 0, 0, 0, 1, 1, 4]}, "mean_frequency_cm-1": 798, "mean_frequency_by_element_cm-1": {"Bi": 103, "H": 1684, "B": 904, "O": 533}, "debye_temperature_of_the_mean_frequency_K": 1531, "widest_gap_cm-1": 1594, "branch_groups": [{"branches": 26, "range_cm-1": [0, 254], "kinetic_energy_percent": {"O": 67, "Bi": 22}}, {"branches": 4, "range_cm-1": [281, 338], "kinetic_energy_percent": {"O": 88}}, {"branches": 14, "range_cm-1": [344, 515], "kinetic_energy_percent": {"O": 85}}, {"branches": 16, "range_cm-1": [522, 732], "kinetic_energy_percent": {"O": 47, "B": 40, "H": 13}}, {"branches": 2, "range_cm-1": [765, 780], "kinetic_energy_percent": {"O": 94}}, {"branches": 14, "range_cm-1": [813, 1035], "kinetic_energy_percent": {"O": 45, "H": 28, "B": 27}}, {"branches": 2, "range_cm-1": [1055, 1063], "kinetic_energy_percent": {"H": 86, "O": 12}}, {"branches": 3, "range_cm-1": [1107, 1172], "kinetic_energy_percent": {"O": 43, "B": 32, "H": 25}}, {"branches": 1, "range_cm-1": [1189, 1193], "kinetic_energy_percent": {"H": 65, "O": 24, "B": 11}}, {"branches": 1, "range_cm-1": [1212, 1234], "kinetic_energy_percent": {"H": 58, "B": 21, "O": 21}}, {"branches": 13, "range_cm-1": [1243, 1563], "kinetic_energy_percent": {"B": 63, "O": 25, "H": 12}}, {"branches": 1, "range_cm-1": [3157, 3160], "kinetic_energy_percent": {"H": 93}}, {"branches": 1, "range_cm-1": [3200, 3254], "kinetic_energy_percent": {"H": 93}}, {"branches": 1, "range_cm-1": [3409, 3412], "kinetic_energy_percent": {"H": 94}}, {"branches": 1, "range_cm-1": [3430, 3440], "kinetic_energy_percent": {"H": 94}}, {"branches": 2, "range_cm-1": [3447, 3493], "kinetic_energy_percent": {"H": 94}}], "zero_point_energy_meV_per_atom": 148.5, "vibrational_free_energy_meV_per_atom": {"50 K": 148, "100 K": 147, "200 K": 140, "298 K": 129, "600 K": 70, "1000 K": -52}, "vibrational_entropy_J_per_K_mol_atoms": {"50 K": 1.3, "100 K": 3.8, "200 K": 8.7, "298 K": 13.1, "600 K": 24.1, "1000 K": 34.4}, "isochoric_heat_capacity_J_per_K_mol_atoms": {"50 K": 2.4, "100 K": 5.1, "200 K": 9.3, "298 K": 12.6, "600 K": 18.6, "1000 K": 21.6}, "isochoric_specific_heat_at_298_K_J_per_g_K": 0.538, "mean_on_site_force_constant_N_per_m": {"Bi": 219, "H": 248, "B": 639, "O": 446}, "rms_displacement_along_one_axis_at_298_K_Å": null, "rms_displacement_along_one_axis_at_0_K_Å": null, "rms_displacement_by_axis_at_298_K_Å": null}, "ground_state": {"method": "r²SCAN+rVV10", "program": "dft", "energy_above_hull_meV_per_atom": 15, "magnetic_order": "none"}, "notes_on_the_results": {"notes": ["No mode is imaginary at the wavevectors that were calculated. Between them the interpolation dips to 6i cm⁻¹ in a few modes, which is probably its own error.", "The zone's boundary is listed only where a wave doubles the cell. The softest mode there has 67% of its kinetic energy on Bi and 26% on O.", "The displacements are unsettled and may be far off, and the sums at 50 to 200 K are less sure than the rest, since they rest on the longest waves, which the interpolation makes too soft.", "The dispersion's lines are in the reciprocal axes of the conventional cell, and run from Γ up to the wave that doubles the primitive cell. A point with * is interpolated, which is least sure for the lowest branches, and can make a real mode imaginary. At ζ = 0 the longitudinal modes have their shift for that direction. On a superlattice under 10 Å across, a low mode with * can be off by half or more, as one was in our test of HfVGe. Here the interpolation may well make the lowest modes too soft. Only the lowest and the highest modes are listed, and … stands for the rest."]}, "run_times": {"this_property": ["r²SCAN+rVV10 single point, 460 runs: from 5 s (34 atoms, 48 k-points) to 89 s (68 atoms, 24 k-points) on 16 vCPUs, summing to 3.9 h.", "r²SCAN DFPT permittivity and Born charges with their ground state (34 atoms, 36 k-points, further k-points of its own for the field's response): 26 s on 16 vCPUs (Intel Xeon).", "phonopy, phonon spectrum and thermal properties from given force constants (34 atoms): 17 s on 4 vCPUs (AMD EPYC).", "phonopy, phonon density of states from given force constants (34 atoms): 6 s on 4 vCPUs (AMD EPYC).", "phonopy, phonon dispersion from given force constants (34 atoms): 1 s on 4 vCPUs (AMD EPYC).", "Together these used 62 vCPU-hours."]}}